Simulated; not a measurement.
{"formula": "MnAuBr6", "space_group": "C2/m", "property": "refractive index and optical absorption", "method": {"name": "r²SCAN+U+rVV10 by independent particles, moved to HSE06's gap, without excitons, local fields, phonons or spin–orbit coupling", "program": "dft", "known_error": "We have no test on magnets, and in our tests on 54 other crystals with direct gaps over 1.2 eV, it missed the refractive index measured below the gap by 3% on average."}, "notes": ["HSE06 can hold up moments and open a false gap in a compound that is really a metal, as many with one d electron or a mixed valence are.", "The onsets share the error of HSE06's gap. We have no test on such magnets, and in our tests on 44 magnetic insulators of 3d metals HSE06 missed the measured gap by 0.7 eV on average.", "The remaining notes are on the crystal's structure and ground state.", "In our tests on five chlorides and bromides, the gap in r²SCAN with a U was up to 1.5 eV too narrow.", "r²SCAN+U+rVV10 can choose the wrong magnetic order, or give one to a crystal that really has none."], "caution": "Some of these results are doubtful; see the notes after them.", "values": {"refractive_index_at_long_wavelengths": 2.63, "electronic_permittivity": 6.99, "refractive_index_at_589_nm": 3.08, "refractive_index_at_589_nm_by_polarisation": {"at 31° from a": 1.75, "along b": 3.63, "at 20° from c": 3.85}, "birefringence_at_long_wavelengths": 0.672, "birefringence_at_589_nm": 2.098, "abbe_number": null, "onset_of_direct_absorption_at_1_per_μm_eV": 1.42, "onset_above_band_gap_eV": 0.18, "onset_of_direct_absorption_at_10_per_μm_eV": 1.66, "direct_absorption_at_589_nm_per_μm": 6.6, "efficiency_of_an_ideal_solar_cell_0.5_μm_thick_by_direct_absorption_percent": 27.6}, "structure": {"cell": {"a": 8.202, "b": 8.302, "c": 7.197, "beta": 101.52}, "sites": [["Mn", "2a", 0, 0, 0], ["Au", "2c", 0, 0, 0.5], ["Br", "4i", 0.2878, 0, 0.9671], ["Br", "8j", 0.0754, 0.2085, 0.289]], "relaxed_in": "r²SCAN+U+rVV10 (U = 1.7 eV on Mn)", "starting_structure": "a calculated one from the Alexandria database"}, "ground_state": {"method": "r²SCAN+U+rVV10", "program": "dft", "energy_above_hull_meV_per_atom": 68, "magnetic_order": "antiferromagnetic"}, "notes_on_the_results": {"notes": ["Every transition is moved up by 0.74 eV, which makes the least direct gap 1.41 eV, as in HSE06. The band gap in HSE06 is 1.24 eV, and without phonons nothing is absorbed between the two.", "The transition across r²SCAN+U+rVV10's least direct gap is weak: its Kane energy 2|p|²/m is 0.04 eV, as a mean over polarisations. The first transition at that point whose mean Kane energy is 1 eV or more lies 1.01 eV higher.", "Some polarisation reaches 1 per μm at 1.41 eV, and at 1.49 eV all of them do, a spread of 0.09 eV. The first polarisation lies at 23° from c and the last at 4° from b, 90° apart.", "Up to 8 eV, the mean ε₂, smoothed by 0.1 eV, has 5 peaks, of which the lowest in energy and the most prominent are 4.9 at 1.8 eV, 15 at 2.5 eV, 2.8 at 4.8 eV and 3.5 at 6.1 eV.", "Light of 589 nm lies above the direct gap, so the index there is the real part of a complex one, which we haven't tested and which can change fast with the wavelength. The mean index rises by 0.0225 from 656 to 486 nm, for an Abbe number of 93.5, which doesn't count, since the crystal absorbs at or near those wavelengths.", "The mean indices, the absorption, its onsets and the efficiency are from n and k averaged over the three principal polarisations, whose permittivities are the eigenvalues of the complex tensor. The electronic permittivity is the mean of those eigenvalues in the static limit, and so needn't be the mean index squared. At 589 nm the three polarisations have indices of 1.77, 3.63 and 3.84, and coefficients 4πk/λ of 11, 1.9 and 7.1 per μm. The principal polarisations aren't all linear here, so their indices differ from those of linear ones, which give the birefringence. The onsets that are given for single polarisations are for linear ones, which needn't be these. Where the polarisations differ much, a real film or powder can be far from their mean, depending on its grains' size and orientation.", "Sunlight (AM1.5G) offers 37.9 mA/cm² above the band gap of 1.24 eV, of which a film 500 nm thick on a mirror, with no reflection at its front, absorbs 31.8 by direct transitions. With only the radiative loss of a perfect absorber with that gap, a film's efficiency would be 27.6%. That is as uncertain as the absorption near the edge.", "The shift exceeds the gap that it corrects, so the strength of the absorption near the edge is uncertain. Where that absorption is strong, the index is uncertain too, even at long wavelengths. In a magnet one shift for all transitions is crude, and those within an ion's own shell, which colour many such crystals, are missing. Its magnetic order, with its orbitals, has less symmetry than the given structure, and so adds to any difference between polarisations. Domains, or warmth, would average that part out. Local fields would lower the index and the absorption most for light polarised perpendicular to its chains. If p, d or f levels of Au form a band edge, spin–orbit coupling mixes them, which can brighten a weak or forbidden transition, though not one that parity forbids, and can shrink the spread between polarisations."]}, "run_times": {"this_property": ["HSE06 single point with band energies (16 atoms, 18 k-points, bands at 11 k-points, spin-polarised): 2.0 min on 16 vCPUs (Intel Xeon).", "r²SCAN+U+rVV10 single point with independent-particle optics (16 atoms, 96 k-points, 48-point k-mesh for the optics, 171 bands, k·p interpolation between the k-points, spin-polarised): 2.5 min on 16 vCPUs (Intel Xeon).", "r²SCAN+U+rVV10 single point with independent-particle optics (16 atoms, 96 k-points, 1 k-point for the optics, 36 empty bands, spin-polarised): 1.9 min on 16 vCPUs (Intel Xeon).", "Together these used 1.7 vCPU-hours."]}}